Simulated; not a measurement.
{"formula": "Nb2Se9", "space_group": "P-1", "property": "band gap under pressure", "method": {"name": "r²SCAN+rVV10, from cells of slightly less and more volume with the shape and atoms relaxed, at 0 K", "program": "dft", "known_error": "In our tests of r²SCAN on nine mostly stiff crystals without moments, the gap's dE/d ln V was on average 1.0 eV from the measured one and its dE/dP 7 meV per GPa, though a soft crystal's error per GPa can be many times that."}, "notes": ["Its molecules, chains or layers are only weakly bound to one another, so the modulus, and any slope per GPa, is rough."], "caution": "The crystal's structure or ground state is in some doubt; see the notes after the results.", "structure": {"cell": {"a": 8.212, "b": 8.351, "c": 8.464, "alpha": 98.82, "beta": 94.64, "gamma": 91.97}, "sites": [["Nb", "2i", 0.0838, 0.1375, 0.1023], ["Nb", "2i", 0.411, 0.4022, 0.3626], ["Se", "2i", 0.0514, 0.5936, 0.7794], ["Se", "2i", 0.0756, 0.8405, 0.1748], ["Se", "2i", 0.1088, 0.2879, 0.4146], ["Se", "2i", 0.1668, 0.0257, 0.8105], ["Se", "2i", 0.2306, 0.4264, 0.0884], ["Se", "2i", 0.3111, 0.6824, 0.5044], ["Se", "2i", 0.4046, 0.0953, 0.1914], ["Se", "2i", 0.4643, 0.304, 0.6446], ["Se", "2i", 0.4732, 0.6891, 0.9169]], "relaxed_in": "r²SCAN+rVV10", "starting_structure": "a calculated one from the Materials Project"}, "values": {"gap_slope_with_pressure_meV_per_GPa": -128, "gap_slope_with_log_volume_eV": 2.3, "least_direct_gap_slope_with_log_volume_eV": 2.26, "hydrostatic_bulk_modulus_GPa": 18.0}, "ground_state": {"method": "r²SCAN+rVV10", "program": "dft", "energy_above_hull_meV_per_atom": 0, "band_gap_eV": 0.9, "magnetic_order": "none"}, "notes_on_the_results": {"notes": ["With 2% less and more volume (steps of 0.02 in ln V), and the shape and atoms relaxed, the pressure changes by +0.39 and −0.32 GPa, which is a bulk modulus of 18.0 GPa. Each 1% of volume changes a by 0.33%, b by 0.37% and c by 0.38%, and the angles too.", "The r²SCAN+rVV10 gap changes by −46 meV when squeezed and by +46 meV when stretched, so dE/d ln V is 2.30 eV and dE/dP is −128.1 meV per GPa.", "The least direct gap changes by −46 meV when squeezed and by +45 meV when stretched, so its dE/d ln V is 2.26 eV and its dE/dP is −125.8 meV per GPa.", "The remaining notes are on the crystal's structure and ground state.", "At its size, the gap in r²SCAN+rVV10 is typically 20 to 40% too narrow, by our tests, and can be under half the real one."]}, "run_times": {"this_property": ["r²SCAN+rVV10 relaxation in a fixed cell, 11 runs (22 atoms, 80 k-points): from 89 s (3 steps) to 4.4 min (7 steps) on 16 vCPUs (AMD EPYC), summing to 34 min.", "r²SCAN+rVV10 single point with band energies, 3 runs (22 atoms, 48 k-points, bands at 59 k-points): 39 to 70 s each on 16 vCPUs (AMD EPYC), summing to 3.0 min.", "Together these used 9.8 vCPU-hours."]}}